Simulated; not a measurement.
{"formula": "Au4Ga2Sn", "space_group": "R-3m", "property": "relaxed structure and formation energy", "method": {"name": "r²SCAN", "program": "dft", "known_error": "On alloys and other crystals with few anions or none in our tests, it missed measured formation enthalpies by 0.05 eV per atom and volumes by 1.5% on average. Its competing phases and elements may have used any of our builds. Put on one zero, their energies agreed within 0.13 meV per atom in nine of ten, but about one magnetic run in fifty ended in another state."}, "notes": ["A learned potential took the relaxation's first steps, and DFT finished it. No distortion of lower symmetry was looked for, except any that an order of spins or orbitals brings, so the crystal may be unstable against one.", "The values with spin–orbit coupling rest on a further run, with no atom moved. All the others leave it out.", "The hull is built from a list of measured and predicted phases of these elements, in the same method. Most of those were relaxed by a learned potential and then loosely by DFT, which in a few left the potential's cell as it was.", "In our tests the cohesive energies of 22 transition metals missed by 0.4 eV per atom on average, and a compound carries its elements' errors in proportion.", "The states at the Fermi level are averaged over about 0.1 eV.", "A label such as Au1 counts that element's sites, in the structure's order.", "The formation energy is relative to fcc Au, α-Ga and grey Sn.", "Our list of phases has no other structure of this formula, so none was compared.", "r²SCAN puts grey tin, the reference for Sn, about 0.1 eV per atom too far below white tin, the metal (against the real difference in Mehl et al., arXiv:2010.07168). So a metal's formation energy can be about 0.1 eV too high for each Sn atom, as our fit to measured intermetallics also finds, with a wide scatter. That changes its energy above the hull only where elemental Sn is a competing phase."], "structure": {"cell": {"a": 4.241, "c": 27.56}, "sites": [["Au", "6c", 0, 0, 0.1061], ["Au", "6c", 0, 0, 0.3861], ["Ga", "6c", 0, 0, 0.201], ["Sn", "3a", 0, 0, 0]], "relaxed_in": "r²SCAN", "before_relaxation": {"source": "a calculated one from the Alexandria database", "space_group": "R-3m", "cell": {"a": 4.268, "c": 28.327}, "sites": [["Au", "6c", 0, 0, 0.1059], ["Au", "6c", 0, 0, 0.3859], ["Ga", "6c", 0, 0, 0.2005], ["Sn", "3a", 0, 0, 0]]}}, "values": {"formation_energy_eV_per_atom": -0.109, "energy_above_hull_meV_per_atom": 62, "cohesive_energy_eV_per_atom": 3.34, "band_gap_eV": 0.0, "states_at_fermi_level_per_eV_per_atom": 0.37, "unenhanced_sommerfeld_coefficient_mJ_per_K2_per_mol_of_atoms": 0.87, "density_g_per_cm3": 12.14, "volume_Å3_per_atom": 20.44, "magnetic_order": "none", "formation_energy_with_spin_orbit_eV_per_atom": -0.116, "band_gap_with_spin_orbit_eV": 0.0, "states_at_fermi_level_with_spin_orbit_per_eV_per_atom": 0.37, "dimensions_of_bonding": 3, "is_polar": false, "nearest_neighbours_Å": {"Au–Ga": 2.55, "Au–Sn": 2.85}, "neighbours": {"Au1": "4 Ga (3 at 2.55 and 1 at 2.62 Å), 3 Au at 2.86 Å and 1 Sn at 2.92 Å", "Au2": "3 Sn at 2.85 Å, 3 Au at 2.86 Å and 3 Ga at 3.29 Å", "Ga": "7 Au (3 at 2.55, 1 at 2.62 and 3 at 3.29 Å) and 3 Ga at 3.10 Å", "Sn": "8 Au (6 at 2.85 and 2 at 2.92 Å)"}, "lowest_mixture_of_other_formulas": [{"formula": "Au3Ga2", "space_group": "Pnma", "share_of_atoms": 0.714, "formation_energy_eV_per_atom": -0.187, "structure_is_from": "Alexandria"}, {"formula": "AuSn", "space_group": "P6_3/mmc", "share_of_atoms": 0.286, "formation_energy_eV_per_atom": -0.13, "structure_is_from": "the Materials Project"}], "energy_above_that_mixture_meV_per_atom": 62}, "notes_on_the_results": {"notes": ["No lower state came from starting with parallel spins."]}, "run_times": {"relaxation_and_ground_state": ["The learned potential PET-MAD, first guess at the structure, which DFT may not use (7 atoms): 13 s on 4 vCPUs (Intel Xeon).", "r²SCAN single point, 5 runs (7 atoms): from 5 s (81 k-points, spin-polarised) to 13 s (338 k-points, spin-polarised, light settings) on 4 vCPUs (AMD EPYC), summing to 49 s.", "r²SCAN relaxation (7 atoms, 338 k-points, 9 steps): 15 s on 4 vCPUs (AMD EPYC).", "r²SCAN relaxation (7 atoms, 722 k-points, 4 steps): 12 s on 16 vCPUs (Intel Xeon).", "r²SCAN single point with band energies (7 atoms, 392 k-points, bands at 180 k-points): 17 s on 4 vCPUs (AMD EPYC).", "r²SCAN single point with density of states (7 atoms, 196 k-points, 1,568-point k-mesh for the density of states): 9 s on 4 vCPUs (AMD EPYC).", "r²SCAN+SOC single point with density of states (7 atoms, 196 k-points, 1,568-point k-mesh for the density of states): 21 s on 16 vCPUs (AMD EPYC).", "Together these used 16 vCPU-minutes."]}}